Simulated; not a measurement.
{"formula": "Rb3SbSe3", "space_group": "P2_13", "property": "Mössbauer parameters", "of": {"nucleus": "121Sb"}, "method": {"name": "r²SCAN+rVV10", "program": "dft", "known_error": "In our tests its isomer shifts missed 16 measured ones by 0.5 mm/s on average, and its quadrupole couplings missed 83 measured ones of various elements, three of them Sb's, by 10% in the median."}, "notes": ["The parameters are for atoms at rest. Velocities are for the γ ray of 37.13 keV. The coupling is eQVzz, for the ground level's tabulated quadrupole moment Q of −543 mb (Stone, IAEA, INDC(NDS)-0833, 2021).", "The isomer shift is against InSb, from the density at the nucleus by a straight line that is fitted to the measured shifts of 16 sites. In our tests that line put InSb itself at +0.47 mm/s, and not at zero. How well it ranks similar crystals hasn't been tested.", "Spin–orbit coupling is left out, which can move the gradients at and beside Sb. In our tests it moved some heavy elements' by next to nothing, and Bi's in Bi₂Se₃ by over half.", "The remaining notes are on the crystal's structure and ground state.", "The gap in r²SCAN+rVV10 is typically 20 to 30% too narrow, by our tests."], "values": {"sites": {"Sb": {"isomer_shift_mm_per_s": -2.64, "quadrupole_coupling_mm_per_s": 10.36, "Vzz_1e21_V_per_m2": -23.6, "asymmetry": 0, "Vzz_axis": "along ⟨111⟩"}}}, "structure": {"cell": {"a": 10.095}, "sites": [["Rb", "4a", 0.0733, 0.0733, 0.0733], ["Rb", "4a", 0.3126, 0.3126, 0.3126], ["Rb", "4a", 0.8196, 0.8196, 0.8196], ["Sb", "4a", 0.5293, 0.5293, 0.5293], ["Se", "12b", 0.0036, 0.2135, 0.3965]], "relaxed_in": "r²SCAN+rVV10", "starting_structure": "a measured one from the Crystallography Open Database"}, "ground_state": {"method": "r²SCAN+rVV10", "program": "dft", "energy_above_hull_meV_per_atom": 0, "magnetic_order": "none"}, "notes_on_the_results": {"notes": ["By Löwdin's projections, Sb's valence shell holds 1.74 s and 2.75 p electrons, of which the p orbital along the axis of Vzz holds 1.13 electrons, and the two across it 0.81 each on average. These counts move charge from anions to cations, so they compare only between sites with like neighbours, and to about 0.03 electron. In our tests such counts followed large changes of a gradient, but not always those of about 10%. In a few test crystals an s electron was worth about −19 mm/s of shift, and a p electron +1."]}, "run_times": {"this_property": ["r²SCAN+rVV10 single point with electric field gradients (28 atoms, 54 k-points): 20 s on 16 vCPUs (AMD EPYC).", "r²SCAN+rVV10 single point (28 atoms, 54 k-points): 35 s on 16 vCPUs (AMD EPYC).", "Together these used 15 vCPU-minutes."]}}